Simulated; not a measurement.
{"formula": "La3Au2N", "space_group": "Cmcm", "property": "electric field gradients and quadrupole couplings", "method": {"name": "r²SCAN", "program": "dft", "known_error": "These runs use's own PAW data, which differ from the ground state's."}, "notes": ["The gradients are for atoms at rest. Vzz is the tensor's principal value of largest size. A coupling is the size of eQVzz/h, for the isotope's tabulated quadrupole moment Q (Stone, IAEA, INDC(NDS)-0833, 2021). A site's number counts its element's sites in the structure's order.", "Spin–orbit coupling is left out, which can move the gradients at and beside Au. In our tests it moved some heavy elements' by next to nothing, and Bi's in Bi₂Se₃ by over half."], "caution": "Some of these results are doubtful; see the notes after them.", "structure": {"cell": {"a": 3.932, "b": 21.652, "c": 7.376}, "sites": [["La", "4c", 0, 0.2196, 0.25], ["La", "8f", 0, 0.4104, 0.5035], ["Au", "4c", 0, 0.8373, 0.25], ["Au", "4c", 0, 0.9965, 0.25], ["N", "4c", 0, 0.6561, 0.25]], "relaxed_in": "r²SCAN", "starting_structure": "a calculated one from the Alexandria database"}, "values": {"sites": {"La1": {"Vzz_1e21_V_per_m2": 23.4, "asymmetry": 0.62, "isotope": "139La", "quadrupole_coupling_size_MHz": 116, "highest_NQR_line_MHz": 23.9}, "La2": {"Vzz_1e21_V_per_m2": -15.8, "asymmetry": 0.05, "isotope": "139La", "quadrupole_coupling_size_MHz": 78.9, "highest_NQR_line_MHz": 16.9}, "Au1": {"Vzz_1e21_V_per_m2": 22.6, "asymmetry": 0.79, "Vzz_axis": "along a", "isotope": "197Au", "quadrupole_coupling_size_MHz": 299, "highest_NQR_line_MHz": 164}, "Au2": {"Vzz_1e21_V_per_m2": -13.0, "asymmetry": 0.59, "Vzz_axis": "along b (towards a neighbouring Au)", "isotope": "197Au", "quadrupole_coupling_size_MHz": 172, "highest_NQR_line_MHz": 91.0}, "N": {"Vzz_1e21_V_per_m2": -0.31, "asymmetry": 0.86, "isotope": "14N", "quadrupole_coupling_size_MHz": 0.154, "highest_NQR_line_MHz": 0.148}}}, "ground_state": {"method": "r²SCAN", "program": "dft", "energy_above_hull_meV_per_atom": 24, "magnetic_order": "none"}, "notes_on_the_results": {"notes": ["At Au2, a coarser mesh of k-points changes the gradient by 6%.", "By Löwdin's projections in the DFT code, Au1's d orbitals hold 9.59 electrons, and dxy + dx²−y² − (dxz + dyz)/2 − dz² is 0.00, with z along the axis of Vzz; Au2's d orbitals hold 9.64 electrons, and dxy + dx²−y² − (dxz + dyz)/2 − dz² is +0.01, with z along the axis of Vzz. These counts move charge from anions to cations, so they compare only between sites with like neighbours, and to about 0.03 electron. A positive imbalance makes Vzz more positive, but uneven p orbitals, which aren't counted, often outweigh it.", "The gradient at Au1 and Au2 is less sure than the known error says. Those of linear gold(I) were 11 to 38% too small, and those of square-planar gold(III) up to 1.9 mm/s off, most of all where the measured one is near zero.", "At La1, La2 and N, a coarser mesh of k-points may change the gradient by up to a quarter, or by 0.04 × 10²¹ V/m² where it is small.", "Where the asymmetry is near 1, Vzz's sign and axis say little."]}, "run_times": {"this_property": ["r²SCAN single point with electric field gradients (12 atoms, 756 k-points): 90 s on 4 vCPUs (Intel Xeon).", "r²SCAN single point with electric field gradients on a coarser k-mesh as a check (12 atoms, 320 k-points): 45 s on 4 vCPUs (Intel Xeon).", "r²SCAN single point (12 atoms, 320 k-points): 16 s on 16 vCPUs (AMD EPYC).", "Together these used 13 vCPU-minutes."]}}